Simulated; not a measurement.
{"formula": "Ag2Au2Sn", "space_group": "P4/mbm", "property": "Bader charges", "method": {"name": "r²SCAN, with Bader's analysis of the density", "program": "our DFT code", "known_error": "In our tests on over 100 crystals, our DFT code's and VASP's mean charges of an element differed by 0.01 e in the median, and by about 0.3 e at most, in perchlorates, where our DFT code's match a calculation with all the electrons."}, "notes": ["A Bader charge is not an oxidation state: in a salt it's usually smaller, and in an alloy it also counts how the atoms share the space.", "Our own script averages the atoms' charges, and gives any maximum of the density on a bond between two like atoms of a non-metal or metalloid to those atoms.", "Electrons between the atoms, as in an electride, count as an atom's unless the density has a maximum there.", "The values leave out spin–orbit coupling."], "structure": {"cell": {"a": 7.442, "c": 3.532}, "sites": [["Ag", "4g", 0.1566, 0.6566, 0], ["Au", "4h", 0.3603, 0.8603, 0.5], ["Sn", "2b", 0, 0, 0.5]], "relaxed_in": "r²SCAN", "starting_structure": "a calculated one from the Alexandria database"}, "values": {"mean_charges_e": {"Ag": 0.18, "Au": -0.44, "Sn": 0.51}, "mean_basin_volumes_Å3": {"Ag": 17.2, "Au": 20.7, "Sn": 22.1}}, "ground_state": {"method": "r²SCAN", "program": "our DFT code", "energy_above_hull_meV_per_atom": 90, "magnetic_order": "none"}, "run_times": {"this_property": ["Our DFT code, r²SCAN single point with Bader charges (10 atoms, 448 k-points): 28 s on 4 vCPUs (Intel Xeon)."]}}